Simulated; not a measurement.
{"formula": "PtS", "space_group": "P4_2/m", "property": "band gap under pressure", "method": {"name": "r²SCAN, from cells of slightly less and more volume with the shape and atoms relaxed, at 0 K", "program": "dft", "known_error": "In our tests of r²SCAN on nine mostly stiff crystals without moments, the gap's dE/d ln V was on average 1.0 eV from the measured one and its dE/dP 7 meV per GPa, though a soft crystal's error per GPa can be many times that."}, "notes": ["The slopes leave out spin–orbit coupling, which can change them.", "The remaining notes are on the crystal's structure and ground state.", "A real form can lie above another if it is made at high pressure or temperature. DFT can also misrank two forms, as r²SCAN puts rutile above anatase, and hcp Co above bcc."], "caution": "The crystal's structure or ground state is in some doubt; see the notes after the results.", "values": {"gap_slope_with_pressure_meV_per_GPa": 9.4, "gap_slope_with_log_volume_eV": -1.49, "least_direct_gap_slope_with_log_volume_eV": -1.72, "hydrostatic_bulk_modulus_GPa": 159}, "structure": {"cell": {"a": 6.449, "c": 6.618}, "sites": [["Pt", "2c", 0, 0.5, 0], ["Pt", "2e", 0, 0, 0.25], ["Pt", "4j", 0.4709, 0.2557, 0], ["S", "8k", 0.1936, 0.3073, 0.227]], "relaxed_in": "r²SCAN", "starting_structure": "a calculated one from the Materials Project"}, "ground_state": {"method": "r²SCAN", "program": "dft", "energy_above_hull_meV_per_atom": 36, "band_gap_eV": 0.46, "band_gap_with_spin_orbit_eV": 0.39, "magnetic_order": "none"}, "notes_on_the_results": {"notes": ["With 2% less and more volume (steps of 0.02 in ln V), and the shape and atoms relaxed, the pressure changes by +3.34 and −3.01 GPa, which is a bulk modulus of 159 GPa. Each 1% of volume changes a by 0.35% and c by 0.30%.", "The r²SCAN gap changes by +30 meV when squeezed and by −29 meV when stretched, so dE/d ln V is −1.49 eV and dE/dP is 9.4 meV per GPa.", "The least direct gap changes by +35 meV when squeezed and by −34 meV when stretched, so its dE/d ln V is −1.72 eV and its dE/dP is 10.8 meV per GPa.", "The remaining notes are on the crystal's structure and ground state.", "The crystal lies 36 meV per atom above another structure of this formula, a measured one (COD 1011334) in space group P4_2/mmc.", "In r²SCAN, a gap as narrow as this crystal's is often half the real one, or less."]}, "run_times": {"this_property": ["r²SCAN relaxation in a fixed cell, 5 runs (16 atoms, 128 k-points): from 6 s (1 step) to 22 s (5 steps) on 16 vCPUs (AMD EPYC), summing to 70 s.", "r²SCAN single point with band energies (16 atoms, 96 k-points, bands at 32 k-points): 14 s on 4 vCPUs (AMD EPYC).", "r²SCAN single point with band energies, 2 runs (16 atoms, 96 k-points, bands at 32 k-points): 4 to 5 s each on 16 vCPUs (AMD EPYC).", "Together these used 22 vCPU-minutes."]}}